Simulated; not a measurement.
{"formula": "Hf3NiPd2Ga3", "space_group": "P-6", "property": "relaxed structure and formation energy", "method": {"name": "r²SCAN", "program": "dft", "known_error": "On alloys and other crystals with few anions or none in our tests, it missed measured formation enthalpies by 0.05 eV per atom and volumes by 1.5% on average. Its competing phases and elements may have used any of our builds. Put on one zero, their energies agreed within 0.13 meV per atom in nine of ten, but about one magnetic run in fifty ended in another state."}, "notes": ["A learned potential took the relaxation's first steps, and DFT finished it. No distortion of lower symmetry was looked for, except any that an order of spins or orbitals brings, so the crystal may be unstable against one.", "In our tests the cohesive energies of 22 transition metals missed by 0.4 eV per atom on average, and a compound carries its elements' errors in proportion.", "A label such as Hf1 counts that element's sites, in the structure's order.", "Our list of phases has no other structure of this formula, so none was compared."], "caution": "Some of these results are doubtful; see the notes after them.", "structure": {"cell": {"a": 7.061, "c": 6.842}, "sites": [["Hf", "3j", 0.303, 0.0553, 0], ["Hf", "3k", 0.3357, 0.0681, 0.5], ["Ni", "2g", 0, 0, 0.2817], ["Pd", "1c", "1/3", "2/3", 0], ["Pd", "1d", "1/3", "2/3", 0.5], ["Pd", "2i", "2/3", "1/3", 0.2269], ["Ga", "6l", 0.063, 0.6704, 0.2506]], "relaxed_in": "r²SCAN", "before_relaxation": {"source": "a guess, made by putting other elements into another crystal's structure, and relaxing or resizing it with learned potentials", "space_group": "P-6", "cell": {"a": 7.04, "c": 6.856}, "sites": [["Hf", "3j", 0.3024, 0.057, 0], ["Hf", "3k", 0.3368, 0.0705, 0.5], ["Ni", "2g", 0, 0, 0.2825], ["Pd", "1c", "1/3", "2/3", 0], ["Pd", "1d", "1/3", "2/3", 0.5], ["Pd", "2i", "2/3", "1/3", 0.2248], ["Ga", "6l", 0.0638, 0.6711, 0.2507]]}}, "values": {"formation_energy_eV_per_atom": -0.724, "energy_above_hull_meV_per_atom": 3, "cohesive_energy_eV_per_atom": 5.22, "band_gap_eV": 0.0, "states_at_fermi_level_per_eV_per_atom": 0.2, "unenhanced_sommerfeld_coefficient_mJ_per_K2_per_mol_of_atoms": 0.48, "density_g_per_cm3": 11.42, "volume_Å3_per_atom": 16.41, "magnetic_order": "none", "formation_energy_with_spin_orbit_eV_per_atom": -0.724, "band_gap_with_spin_orbit_eV": 0.0, "states_at_fermi_level_with_spin_orbit_per_eV_per_atom": 0.21, "dimensions_of_bonding": 3, "is_polar": false, "nearest_neighbours_Å": {"Pd–Ga": 2.57, "Ni–Ga": 2.59, "Hf–Ni": 2.63}, "neighbours": {"Hf1": "2 Ni at 2.76 Å, 3 Pd (2 at 2.80 and 1 at 2.86 Å), 6 Ga (2 at 2.86, 2 at 2.93 and 2 at 3.17 Å) and 4 Hf (2 at 3.42 and 2 at 3.43 Å)", "Hf2": "2 Ni at 2.63 Å, 3 Pd (1 at 2.83 and 2 at 2.84 Å), 6 Ga (2 at 2.87, 2 at 3.02 and 2 at 3.04 Å) and 2 Hf at 3.43 Å", "Ni": "3 Ga at 2.59 Å, 6 Hf (3 at 2.63 and 3 at 2.76 Å) and 1 Ni at 2.99 Å", "Pd1 and Pd2": "6 Ga at 2.57 to 2.58 Å and 3 Hf at 2.83 to 2.86 Å", "Pd3": "3 Ga at 2.62 Å, 6 Hf (3 at 2.80 and 3 at 2.84 Å) and 1 Pd at 3.11 Å", "Ga": "3 Pd (1 at 2.57, 1 at 2.58 and 1 at 2.62 Å), 1 Ni at 2.59 Å and 6 Hf at 2.86 to 3.17 Å"}, "shortest_distances_of_other_pairs_Å": {"Ga–Ga": 3.33}, "lowest_mixture_of_other_formulas": [{"formula": "HfPdGa", "space_group": "P2_1/m", "share_of_atoms": 0.667, "formation_energy_eV_per_atom": -0.755, "structure_is_by_analogy": true}, {"formula": "HfNiGa", "space_group": "P-62m", "share_of_atoms": 0.333, "formation_energy_eV_per_atom": -0.672, "structure_is_from": "the Materials Project"}], "energy_above_that_mixture_meV_per_atom": 3}, "notes_on_the_results": {"notes": ["The values with spin–orbit coupling rest on a further run, with no atom moved. All the others leave it out. The coupling's change in the states at the Fermi level is only rough, above all near a band's edge, since its tetrahedra aren't corrected for the bands' curvature. The states vary steeply with energy near the Fermi level, so their average can be far from the density at that level itself.", "The hull is built from a list of measured and predicted phases of these elements, in the same method. Most of those were relaxed by a learned potential and then loosely by DFT, which in a few left the potential's cell as it was. Where a further search of such a phase's structure and magnetic order ended lower and lowers the hull, that result counts.", "The states at the Fermi level are averaged over about 0.1 eV. Its bands overlap so little that this average may be what gives it most of them, so they and the Sommerfeld coefficient are only rough.", "The formation energy is relative to hcp Hf, ferromagnetic fcc Ni, fcc Pd (ferromagnetic in r²SCAN, unlike the real metal; the moments lower that metal by about 10 meV per Pd atom) and α-Ga.", "The HfPdGa in the mixture lies 5 meV per atom below a measured form, which is in space group P-62c (COD 8102958).", "The relaxed crystal is itself among the listed phases, one built by analogy with a form of Hf₃Pd₂PtGa₃.", "No lower state came from starting with parallel or opposed spins.", "It has no gap, as the valence and conduction bands overlap, by at least 0.12 eV.", "With spin–orbit coupling it has no gap, as the valence and conduction bands overlap by at least 0.11 eV. Without it there is none, as they overlap by at least 0.12 eV. The two overlaps come from different k-points, so a change in them needn't all be the coupling's."]}, "run_times": {"relaxation_and_ground_state": ["The learned potential PET-OMat, first guess at the structure, which DFT may not use (18 atoms): 13 s on 4 vCPUs (AMD EPYC).", "r²SCAN single point, 5 runs (18 atoms): from 34 s (5×5×5 k-mesh, light settings) to 48 s (6×6×6 k-mesh, light settings) on 4 vCPUs (Intel Xeon), summing to 3.6 min.", "r²SCAN single point, 9 runs: from 8 s (18 atoms, 5×5×5 k-mesh, spin-polarised, light settings) to 4.3 min (36 atoms, 108 k-points, spin-polarised, light settings) on 16 vCPUs, summing to 11 min.", "r²SCAN relaxation (18 atoms, 162 k-points, 5 steps): 16 s on 16 vCPUs (AMD EPYC).", "r²SCAN single point with band energies, 4 runs (18 atoms, 6×6×6 k-mesh): from 15 s (bands at 41 k-points) to 3.1 min (bands at 341 k-points) on 16 vCPUs, summing to 5.1 min.", "r²SCAN single point with density of states (18 atoms, 80 k-points, 640-point k-mesh for the density of states): 51 s on 16 vCPUs (Intel Xeon).", "r²SCAN+SOC single point with density of states (18 atoms, 80 k-points, 640-point k-mesh for the density of states): 8.5 min on 16 vCPUs (Intel Xeon).", "r²SCAN+SOC single point with band energies (18 atoms, 80 k-points, bands at 11 k-points): 66 s on 16 vCPUs (Intel Xeon).", "Together these used 7.5 vCPU-hours."]}}